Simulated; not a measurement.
{"formula": "La2MgSn9", "space_group": "P4/mmm", "property": "plasma frequency and Fermi velocity", "method": {"name": "r²SCAN", "program": "The DFT code and BoltzTraP2 26.3.1", "known_error": "In our tests on 28 metals, its plasma frequencies missed the measured ones by 13% in the median and were mostly too high, most of all in the magnets Fe and FeSn, at 1.7 and 2.6 times the measured."}, "notes": ["BoltzTraP2 interpolated the bands from 2800 irreducible k-points. The sums over the Fermi surface are at 300 K, without spin–orbit coupling. The plasma frequency is Drude's, unscreened. All electrons are taken to have one mean free path λ, which isn't calculated. Correlations that make electrons heavier are left out.", "The remaining notes are on the crystal's structure and ground state.", "r²SCAN puts grey tin, the reference for Sn, about 0.1 eV per atom too far below white tin, the metal (against the real difference in Mehl et al., arXiv:2010.07168). So a metal's formation energy can be about 0.1 eV too high for each Sn atom, as our fit to measured intermetallics also finds, with a wide scatter. That changes its energy above the hull only where elemental Sn is a competing phase."], "structure": {"cell": {"a": 4.779, "c": 14.144}, "sites": [["La", "2g", 0, 0, 0.3342], ["Mg", "1a", 0, 0, 0], ["Sn", "1c", 0.5, 0.5, 0], ["Sn", "2e", 0, 0.5, 0.5], ["Sn", "2h", 0.5, 0.5, 0.3267], ["Sn", "4i", 0, 0.5, 0.1546]], "relaxed_in": "r²SCAN", "starting_structure": "a calculated one from the Alexandria database"}, "values": {"plasma_frequency_eV": 5.46, "rms_fermi_velocity_1e5_m_per_s": 7.81, "resistivity_times_mean_free_path_1e-16_ohm_m2": 13.9, "lowest_plasma_frequency_eV": 5.41, "highest_plasma_frequency_eV": 5.56, "resistivity_times_mean_free_path_along_best_axis_1e-16_ohm_m2": 13.5, "resistivity_times_mean_free_path_along_worst_axis_1e-16_ohm_m2": 14.2}, "ground_state": {"method": "r²SCAN", "program": "dft", "energy_above_hull_meV_per_atom": 74, "magnetic_order": "none"}, "notes_on_the_results": {"notes": ["The plasma frequency is 5.41 eV in the ab plane and 5.56 along c, with a root mean square of 5.46. On their own k-mesh, these sums have 0.50 states per eV and atom at the Fermi level.", "The resistivity times λ is 14.2 × 10⁻¹⁶ Ω m² in the ab plane and 13.5 along c, with a harmonic mean of 13.9."]}, "run_times": {"this_property": ["r²SCAN single point with band energies (12 atoms, 128 k-points, bands at 40 k-points): 14 s on 4 vCPUs (AMD EPYC).", "r²SCAN single point with band energies, 11 runs (12 atoms, 128 k-points): from 13 s (bands at 84 k-points) to 80 s (bands at 1,400 k-points) on 16 vCPUs, summing to 7.0 min.", "BoltzTraP2, band interpolation and Boltzmann transport, 6 runs (12 atoms): from 4 s (8 bands, 40 irreducible k-points) to 46 s (8 bands, 2,800 irreducible k-points) on 4 vCPUs (AMD EPYC), summing to 83 s.", "Together these used 2.0 vCPU-hours."]}}